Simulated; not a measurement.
{"formula": "C7H3Li2NO4", "space_group": "C2/c", "property": "band gap", "method": {"name": "HSE06, without phonons or spin–orbit coupling, but for the values that name the coupling", "program": "dft", "known_error": "In our tests on crystals other than halides to which it gave 4 to 6 eV, HSE06 missed 14 measured band gaps by 0.4 eV on average, nearly always too narrow, and 28 edges of absorption by as much, either way."}, "notes": ["Coordinates of k are in the reciprocal axes of the conventional cell."], "caution": "The crystal's structure or ground state is in some doubt; see the notes after the results.", "values": {"band_gap_eV": 4.75, "gap_type": "direct", "valence_top_at": "Γ", "conduction_bottom_at": "Γ", "least_direct_gap_eV": 4.75, "band_gap_with_spin_orbit_eV": 4.75}, "structure": {"cell": {"a": 12.095, "b": 11.035, "c": 11.154, "beta": 108.84}, "sites": [["Li", "8f", 0.0181, 0.0639, 0.3762], ["Li", "8f", 0.1486, 0.3052, 0.4639], ["C", "8f", 0.0435, 0.2016, 0.9681], ["C", "8f", 0.1037, 0.3014, 0.9215], ["C", "8f", 0.1092, 0.418, 0.9701], ["C", "8f", 0.1585, 0.2788, 0.8315], ["C", "8f", 0.2086, 0.1472, 0.288], ["C", "8f", 0.2186, 0.4863, 0.851], ["C", "8f", 0.2204, 0.3719, 0.7985], ["O", "8f", 0.0076, 0.2287, 0.4524], ["O", "8f", 0.0498, 0.0971, 0.9291], ["O", "8f", 0.1226, 0.0789, 0.2738], ["O", "8f", 0.2399, 0.2308, 0.3696], ["N", "8f", 0.1616, 0.4892, 0.4327], ["H", "8f", 0.0698, 0.4364, 0.0428], ["H", "8f", 0.1546, 0.1886, 0.7915], ["H", "8f", 0.2355, 0.0613, 0.6743]], "relaxed_in": "r²SCAN+rVV10", "starting_structure": "a measured one from the Crystallography Open Database"}, "ground_state": {"method": "r²SCAN+rVV10", "program": "dft", "energy_above_hull_meV_per_atom": 186, "band_gap_eV": 3.47, "magnetic_order": "none"}, "notes_on_the_results": {"notes": ["The valence bands are as high at a point near k = (0, 0.4, 0), to within 0.01 eV.", "Spin–orbit coupling doesn't change the gap in r²SCAN on this structure, and so is taken not to change HSE06's.", "The remaining notes are on the crystal's structure and ground state.", "Its volume ends 6% smaller than in the measured structure from which it began."]}, "run_times": {"this_property": ["HSE06 single point with band energies (68 atoms, 9 k-points, bands at 7 k-points): 37 s on 16 vCPUs (AMD EPYC).", "r²SCAN single point, 2 runs (68 atoms): 8 s (16 k-points) and 16 s (60 k-points) on 16 vCPUs (AMD EPYC).", "r²SCAN single point with band energies, 2 runs (68 atoms, 16 k-points): 18 s (bands at 22 k-points) and 31 s (bands at 58 k-points) on 16 vCPUs (AMD EPYC).", "r²SCAN+SOC single point with band energies (68 atoms, 16 k-points, with a search for the band edges over many further k-points): 36 s on 16 vCPUs (AMD EPYC).", "Together these used 39 vCPU-minutes.", "Of these, the runs added for a study of the band edges with spin–orbit coupling (methods run: r²SCAN, r²SCAN+SOC) used 29 vCPU-minutes.", "A calculation may also rest on runs that weren't added for it."]}}